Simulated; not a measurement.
{"formula": "Fe4RhAu", "space_group": "F-43m", "property": "relaxed structure and formation energy", "method": {"name": "r²SCAN", "program": "our DFT code", "known_error": "On magnetic metals in our tests, it missed measured formation enthalpies by 0.08 eV per atom and volumes by 2% on average. Its competing phases and elements may have used any of our builds. Put on one zero, their energies agreed within 0.13 meV per atom in nine of ten, but about one magnetic run in fifty ended in another state."}, "notes": ["A learned potential took the relaxation's first steps, and DFT finished it. No distortion of lower symmetry was looked for, except any that an order of spins or orbitals brings, so the crystal may be unstable against one.", "The values with spin–orbit coupling rest on a further run, with no atom moved and the spins started along c. All the others leave it out. In our tests on six compounds, our DFT code and VASP differed by 0.01 eV per atom on average in the coupling's effect on the formation energy.", "The hull is built from a list of measured and predicted phases of these elements, in the same method. Most of those were relaxed by a learned potential and then loosely by DFT, which in a few left the potential's cell as it was.", "In our tests the cohesive energies of 22 transition metals missed by 0.4 eV per atom on average, and a compound carries its elements' errors in proportion.", "The states at the Fermi level are averaged over about 0.1 eV.", "The formation energy is relative to ferromagnetic bcc Fe, fcc Rh and fcc Au.", "Our list of phases has no other structure of this formula, so none was compared.", "r²SCAN puts the magnetic metals Cr, Fe and Co too low in energy beside many of their compounds, so one that has been made can seem unstable, most of all where that element is among its competing phases. In our tests, the formation energies of CoSb, Co₂P, Zr₂Co, HfCo₂, FeGe, FeSi and Cr₃Si lay about 0.1 to 0.2 eV per atom above measured ones, but those of Pt's alloys with Cr or Fe (CrPt₃, FePt, FePt₃ and Fe₃Pt) lay about as far below.", "The magnetic orders were compared without spin–orbit coupling, which is strong on Rh, and can change which is lowest.", "r²SCAN can give a metal moments that are too large, or that the real one lacks, and can choose the wrong order."], "structure": {"cell": {"a": 6.807}, "sites": [["Fe", "16e", 0.6259, 0.6259, 0.6259], ["Rh", "4a", 0, 0, 0], ["Au", "4c", 0.25, 0.25, 0.25]], "relaxed_in": "r²SCAN", "before_relaxation": {"source": "a calculated one from the Alexandria database", "space_group": "F-43m", "cell": {"a": 6.799}, "sites": [["Fe", "16e", 0.6249, 0.6249, 0.6249], ["Rh", "4a", 0, 0, 0], ["Au", "4c", 0.25, 0.25, 0.25]]}}, "values": {"formation_energy_eV_per_atom": 0.027, "energy_above_hull_meV_per_atom": 136, "cohesive_energy_eV_per_atom": 4.56, "band_gap_eV": 0.0, "states_at_fermi_level_per_eV_per_atom": 0.56, "unenhanced_sommerfeld_coefficient_mJ_per_K2_per_mol_of_atoms": 1.32, "density_g_per_cm3": 11.02, "volume_Å3_per_atom": 13.14, "magnetic_order": "ferromagnetic", "kind_of_order_is_decided_in_this_method": true, "net_moment_μB_per_formula_unit": 12.05, "formation_energy_with_spin_orbit_eV_per_atom": 0.016, "band_gap_with_spin_orbit_eV": 0.0, "states_at_fermi_level_with_spin_orbit_per_eV_per_atom": 0.53, "dimensions_of_bonding": 3, "is_polar": false, "nearest_neighbours_Å": {"Fe–Fe": 2.39, "Fe–Au": 2.82, "Fe–Rh": 2.82}, "neighbours": {"Fe": "6 Fe (3 at 2.39 and 3 at 2.42 Å), 3 Rh at 2.82 Å and 3 Au at 2.82 Å [icosahedron]", "Rh": "12 Fe at 2.82 Å and 4 Au at 2.95 Å", "Au": "12 Fe at 2.82 Å and 4 Rh at 2.95 Å"}, "lowest_mixture_of_other_formulas": [{"formula": "Fe3Rh", "space_group": "P4/mmm", "share_of_atoms": 0.667, "formation_energy_eV_per_atom": -0.165, "structure_is_from": "Alexandria"}, {"formula": "Au", "share_of_atoms": 0.167}, {"formula": "Fe", "share_of_atoms": 0.167}], "energy_above_that_mixture_meV_per_atom": 136}, "run_times": {"relaxation_and_ground_state": ["The learned potential PET-OMat, first guess at the structure, which DFT may not use (6 atoms): 7 s on 4 vCPUs (AMD EPYC).", "Our DFT code, r²SCAN single point, 11 runs: from 5 s (6 atoms, 5×5×5 k-mesh, spin-polarised) to 31 s (12 atoms, 256 k-points, spin-polarised, light settings) on 4 vCPUs, summing to 3.4 min.", "Our DFT code, r²SCAN single point (12 atoms, 675 k-points, spin-polarised): 14 s on 16 vCPUs (AMD EPYC).", "Our DFT code, r²SCAN relaxation (6 atoms, 8×8×8 k-mesh, spin-polarised, 4 steps): 19 s on 4 vCPUs (Intel Xeon).", "Our DFT code, r²SCAN relaxation, 2 runs (spin-polarised): 15 s (6 atoms, 8×8×8 k-mesh, 7 steps) and 17 s (12 atoms, 256 k-points, 6 steps) on 16 vCPUs (AMD EPYC).", "Our DFT code, r²SCAN single point with band energies (6 atoms, 10×10×10 k-mesh, bands at 108 k-points, spin-polarised): 25 s on 4 vCPUs (AMD EPYC).", "Our DFT code, r²SCAN single point with density of states (6 atoms, 6×6×6 k-mesh, 12×12×12 k-mesh for the density of states, spin-polarised): 21 s on 4 vCPUs (Intel Xeon).", "Our DFT code, r²SCAN+SOC single point with density of states (6 atoms, 6×6×6 k-mesh, 12×12×12 k-mesh for the density of states): 16 s on 16 vCPUs (AMD EPYC).", "Together these used 35 vCPU-minutes."]}}